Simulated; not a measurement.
{"molecule": "W(C6H6)2", "what": "How bis(benzene)tungsten ionises, takes up an electron and breaks into ions, in the gas", "formula": "C12H12W", "ligands": {"C6H6": "benzene"}, "about": "Each species is calculated as one molecule in vacuum, in its lowest form found. Molecules are chosen to fill series, and some have never been made.", "series": ["The ions of M(C6H6)2, in the gas", "The ions of WL2 (L neutral), in the gas", "Ions by the loss of C6H6 from M(C6H6)2, in the gas", "Ions by the loss of L from WL2 (L neutral), in the gas"], "method": {"program": "PySCF 2.15.1, with density fitting. Our own code converges most of its orbitals, by direct minimisation, moves the atoms, and does some of its sums in a faster order.", "structures": "Relaxed in ωB97X-D3(BJ) and def2-TZVP (def2-SVP on C and H past 12 atoms), with core potentials beyond Kr, and with diffuse s and p functions for an anion. Differences of its forces gave the harmonic vibrations. Hirshfeld's charges and spins rest on spherical, spin-restricted Hartree–Fock atoms in their ground configurations, with fractional fillings.", "search": "A neutral's shapes, conformers and spins were searched with the learned potential OrbMol-v2, and then with DFT. Each ion was relaxed in its likely spins, first in def2-SVP, from the neutral's structure, from forms that the potential proposed and, with up to 8 atoms, from stretched and bent ones. It's the lowest form that any start reached, even if its bonds changed. Other isomers weren't searched for, and may lie lower.", "energies": "Differences of single points on those structures, with all electrons and scalar relativity (X2C), in x2c-TZVPPall with diffuse s, p and d functions (on H, x2c-TZVPall with a diffuse s). Each electronic state is the lowest found in ωB97X-D3(BJ), and the other methods start from it. Open shells are unrestricted, and so is a singlet where that was found to lower it. The main method is ωB97M-V, whose VV10 term is added after convergence, and B2GP-PLYP is a double hybrid. Each species has the spin that is lowest in ωB97M-V, unless all three other functionals put another lower. PBE0, and r²SCAN more so, tend to spread a hole or an extra electron too widely, which makes such ions too stable. An anion counts only if it holds its electron, in ωB97M-V and at its own structure, since the energy of one that doesn't depends on the basis.", "shared_terms": "Every method's value includes the same spin–orbit shift, from two-component X2C with Boettger's screening, in a split-valence basis, with 30% exact and 70% non-collinear Slater exchange, whose spin part is scaled where a transition metal's spin would otherwise change. In tests that scaling itself lowered a state by up to 0.14 eV (2% of an ionisation energy), and which states had it isn't recorded. The shift can also miss much of a degenerate level's lowering, which matters most in small radicals of heavy metals. Adiabatic values and thresholds are for 0 K, with the same unscaled zero-point energies. Vertical ones have none. An affinity is positive where the anion lies below the neutral.", "neutrals_whose_search_was_refined_in_PBE0-D3(BJ)_in_dft": ["W(C6H6)2", "W(C6H6)", "C6H6"]}, "checks_against_measurements": ["On 24 measured vertical ionisation energies of transition metals' compounds (d⁰ and d¹⁰ halides and oxides, metallocenes and two carbonyls), ωB97M-V is off by a mean of 0.22 eV (2.3%), which passes the limit of 5% that was set beforehand, as do its trends. It had no case like this one, so this counts as unchecked.", "On 23 measured adiabatic ionisation energies of transition metals' compounds (small oxides, carbonyls, Cp compounds and three monofluorides), ωB97M-V is off by a mean of 0.22 eV (2.9%), which passes the limit of 5% that was set beforehand, as do its trends. It had no case like this one, so this counts as unchecked.", "On 16 measured thresholds of dissociative ionisation (of halomethanes, three hydrides and three carbonyls), ωB97M-V is off by a mean of 0.25 eV (2.1%), which passes the limit of 3% that was set beforehand, as do its trends. It had no case like this one, so this counts as unchecked.", "Vertical affinities and the other thresholds have no check of their own."], "check_of_the_search": "120 of these molecules, of up to 25 atoms, were drawn at random and calculated again from other starts, with twice the search. Of 63 main-group ones, 59 kept their ionisation energies and adiabatic affinity within 0.05 eV (about 0.5% of an ionisation energy), and in 1 a value changed by over 0.2 eV or only one search found the ion. Of 57 with a transition metal, 54 kept their ionisation energies and adiabatic affinity within 0.05 eV (about 0.5% of an ionisation energy), and in none a value changed by over 0.2 eV or only one search found the ion.", "check_in_a_second_code": "Psi4 1.11 repeated ωB97M-V's single points for 56 small molecules drawn at random, from its own first guess and with no search for the electronic state. Of 99 adiabatic ionisation energies and affinities, 88 agree within 0.02 eV (about 0.2% of an ionisation energy, or 1% of an affinity), and 9 differ by over 0.1 eV. In 8 of those Psi4's total energies are the higher, as they would be if it stopped in a higher state. The median difference is 0.3 meV. ", "doubts": ["Some of these results are doubtful; see the notes after them."], "ionisation": {"vertical_ionisation_energy": {"eV": {"ωB97M-V": 5.06, "PBE0-D3(BJ)": 5.15, "r²SCAN-D4": 5.19, "B2GP-PLYP-D3(BJ)": 5.34}, "agreement": "They agree on its sign, and span 0.28 eV (6% of ωB97M-V's).", "of_which_eV": {"spin–orbit": 0.02}}, "adiabatic_ionisation_energy": {"eV": {"ωB97M-V": 5.12, "PBE0-D3(BJ)": 5.21, "r²SCAN-D4": 5.25, "B2GP-PLYP-D3(BJ)": 5.4}, "agreement": "They agree on its sign, and span 0.28 eV (5% of ωB97M-V's).", "of_which_eV": {"zero-point": 0.06, "spin–orbit": 0.02}}, "the_ion's_relaxation_from_the_neutral's_structure_in_ωB97M-V_eV": 0.0, "the_orbital_that_is_emptied_in_ωB97M-V": {"percent_on": {"W 5d": 81, "W 6s": 7, "H 1s": 5}, "rms_radius_Å": 1.6, "without_that_electron_it_is_a": "doublet"}}, "attachment": {"notes": ["At the neutral's structure, W(C6H6)2⁻ isn't bound in these calculations, so no vertical affinity is given.", "No form of W(C6H6)2⁻ was found that holds its electron and lies less than 1 eV above W(C6H6)2, in ωB97X-D3(BJ) and without zero-point energy."]}, "breaking": {"a_threshold_is": "The least energy that an electron has to bring, for two parts at rest in their lowest forms. An ion can appear later than that, since no barrier or rate of breaking is calculated, and attachment happens only at the molecule's resonances, which aren't calculated either. A negative threshold means that the step gives out energy. To break a bond into neutrals or an ion pair, an electron usually has to excite the molecule first, which can take several eV more than the energy given. Only the breaks that are listed were calculated, and another, such as one within a ligand or the loss of H2 or HX, may need less.", "breaks": [{"parts": [{"species": "W(C6H6)", "name": "(benzene)tungsten", "spins": {"W(C6H6)": "triplet", "W(C6H6)⁺": "doublet", "W(C6H6)⁻": "doublet"}, "in_ωB97M-V_eV": {"adiabatic ionisation energy": 5.82, "adiabatic electron affinity": 0.81}}, {"species": "C6H6", "name": "benzene", "spins": {"C6H6": "singlet", "C6H6⁺": "doublet"}, "in_ωB97M-V_eV": {"adiabatic ionisation energy": 9.08}, "notes": ["No form of C6H6⁻ was found that holds its electron and lies less than 1 eV above C6H6, in ωB97X-D3(BJ) and without zero-point energy."]}], "thresholds": [{"bond dissociation energy at 0 K": "W(C6H6)2 → W(C6H6) + C6H6", "eV": {"ωB97M-V": 4.1, "PBE0-D3(BJ)": 4.09, "r²SCAN-D4": 4.09, "B2GP-PLYP-D3(BJ)": 4.48}, "agreement": "They agree on its sign, and span 0.39 eV (10% of ωB97M-V's).", "of_which_eV": {"zero-point": -0.05, "spin–orbit": -0.01}}, {"dissociative ionisation": "e⁻ + W(C6H6)2 → W(C6H6)⁺ + C6H6 + 2 e⁻", "eV": {"ωB97M-V": 9.91, "PBE0-D3(BJ)": 10.02, "r²SCAN-D4": 10.08, "B2GP-PLYP-D3(BJ)": 10.43}, "agreement": "They agree on its sign, and span 0.52 eV (5% of ωB97M-V's).", "of_which_eV": {"zero-point": -0.03, "spin–orbit": 0.0}, "dissociation_energy_of_W(C6H6)2⁺_into_these_in_ωB97M-V_eV": 4.79}, {"dissociative ionisation": "e⁻ + W(C6H6)2 → W(C6H6) + C6H6⁺ + 2 e⁻", "eV": {"ωB97M-V": 13.18, "PBE0-D3(BJ)": 13.14, "r²SCAN-D4": 13.1, "B2GP-PLYP-D3(BJ)": 13.63}, "agreement": "They agree on its sign, and span 0.53 eV (4% of ωB97M-V's).", "of_which_eV": {"zero-point": -0.12, "spin–orbit": -0.01}, "dissociation_energy_of_W(C6H6)2⁺_into_these_in_ωB97M-V_eV": 8.06}, {"dissociative attachment": "e⁻ + W(C6H6)2 → W(C6H6)⁻ + C6H6", "eV": {"ωB97M-V": 3.29, "PBE0-D3(BJ)": 3.25, "r²SCAN-D4": 3.17, "B2GP-PLYP-D3(BJ)": 3.47}, "agreement": "They agree on its sign, and span 0.30 eV (9% of ωB97M-V's).", "of_which_eV": {"zero-point": -0.1, "spin–orbit": -0.11}}, {"ion pair": "e⁻ + W(C6H6)2 → W(C6H6)⁻ + C6H6⁺ + e⁻", "eV": {"ωB97M-V": 12.37, "PBE0-D3(BJ)": 12.3, "r²SCAN-D4": 12.19, "B2GP-PLYP-D3(BJ)": 12.61}, "agreement": "They agree on its sign, and span 0.42 eV (3% of ωB97M-V's).", "of_which_eV": {"zero-point": -0.16, "spin–orbit": -0.11}}]}], "notes": ["In ωB97M-V the lowest dissociative ionisation here is e⁻ + W(C6H6)2 → W(C6H6)⁺ + C6H6 + 2 e⁻, at 9.91 eV. It's the lowest in the other methods too."]}, "structures": [{"species": "W(C6H6)2", "spin": "singlet", "in_ωB97X-D3(BJ)": {"parts": [{"part": "W", "count": 1, "Hirshfeld_charge_e": 0.06}, {"part": "C6H6", "count": 2, "distances_Å": {"W–C": [2.274, 2.275, 2.275, 2.275, 2.275, 2.276]}, "Hirshfeld_charge_e": -0.03}], "angles_degrees": {"C6H6–W–C6H6": [180]}, "zero_point_energy_eV": 5.572, "atoms_Å": "W 0.000 0.000 0.000; C -1.386 0.452 1.746; C -1.307 -0.961 1.595; C -0.039 -1.609 1.607; C 1.149 -0.844 1.773; C 1.071 0.570 1.926; C -0.197 1.218 1.911; H -2.357 0.951 1.720; H -2.218 -1.546 1.452; H 0.022 -2.691 1.474; H 2.123 -1.339 1.767; H 1.983 1.159 2.036; H -0.256 2.303 2.012; C -1.294 0.059 -1.870; C -0.716 1.347 -1.688; C 0.697 1.484 -1.578; C 1.531 0.332 -1.649; C 0.953 -0.956 -1.831; C -0.460 -1.092 -1.942; H -2.379 -0.047 -1.939; H -1.356 2.229 -1.618; H 1.140 2.470 -1.422; H 2.614 0.435 -1.548; H 1.591 -1.840 -1.871; H -0.905 -2.081 -2.066"}}, {"species": "W(C6H6)2⁺", "spin": "doublet", "⟨S²⟩_in_ωB97M-V": 0.76, "spins_relaxed": ["doublet", "quartet"], "starts_relaxed": {"by the learned potential": 28, "by DFT": 3}, "in_ωB97X-D3(BJ)": {"parts": [{"part": "W", "count": 1, "Hirshfeld_charge_e": 0.27, "Hirshfeld_spin": 0.81}, {"part": "C6H6", "count": 2, "distances_Å": {"W–C": [2.273, 2.273, 2.273, 2.273, 2.274, 2.274]}, "Hirshfeld_charge_e": 0.37, "Hirshfeld_spin": 0.09}], "angles_degrees": {"C6H6–W–C6H6": [180]}, "zero_point_energy_eV": 5.636, "atoms_Å": "W 0.000 0.000 0.000; C -1.376 0.475 1.747; C -1.321 -0.941 1.593; C -0.063 -1.610 1.604; C 1.139 -0.863 1.768; C 1.084 0.552 1.920; C -0.174 1.221 1.909; H -2.337 0.990 1.711; H -2.239 -1.509 1.441; H -0.018 -2.690 1.458; H 2.104 -1.372 1.748; H 2.007 1.127 2.018; H -0.214 2.308 1.998; C -1.293 0.029 -1.869; C -0.740 1.330 -1.689; C 0.670 1.495 -1.576; C 1.528 0.360 -1.644; C 0.975 -0.940 -1.826; C -0.435 -1.106 -1.938; H -2.375 -0.100 -1.927; H -1.399 2.196 -1.609; H 1.091 2.488 -1.410; H 2.606 0.483 -1.529; H 1.630 -1.813 -1.849; H -0.860 -2.105 -2.049"}}], "notes_on_the_results": {"doubts": ["The singlet of W(C6H6) lies too close to its triplet to be sure of its spin.", "The quartet of W(C6H6)⁻ lies too close to its doublet to be sure of its spin."]}, "run_times": ["ωB97X-D3(BJ) relaxations of a neutral species, with its vibrations, and its single points in four functionals and with spin–orbit coupling, and its ions at that structure, its Hartree–Fock orbitals and its dipole in small fields, in PySCF (25 atoms): 1,165 s on 16 vCPUs (AMD EPYC).", "search over the ions' shapes, conformers and spins, with the learned potential OrbMol-v2, 3 runs (12 to 25 atoms): 37 to 245 s each on 4 vCPUs (AMD EPYC).", "ωB97X-D3(BJ) relaxations of a cation, with its vibrations, and its single points in four functionals and with spin–orbit coupling, in PySCF (25 atoms): 2,482 s on 16 vCPUs (AMD EPYC).", "ωB97X-D3(BJ) relaxations of an anion, in PySCF (25 atoms): 945 s on 16 vCPUs (AMD EPYC).", "ωB97X-D3(BJ) relaxations of a neutral species, with its vibrations, and its single points in four functionals and with spin–orbit coupling, and its ions at that structure, its Hartree–Fock orbitals and its dipole in small fields, in PySCF (13 atoms): 940 s on 8 vCPUs (AMD EPYC).", "ωB97X-D3(BJ) relaxations of a cation, with its vibrations, and its single points in four functionals and with spin–orbit coupling, in PySCF (13 atoms): 739 s on 8 vCPUs (AMD EPYC).", "ωB97X-D3(BJ) relaxations of an anion, with its vibrations, and its single points in four functionals and with spin–orbit coupling, in PySCF (13 atoms): 1,409 s on 8 vCPUs (AMD EPYC).", "ωB97X-D3(BJ) relaxations of a neutral species, with its vibrations, and its single points in four functionals and with spin–orbit coupling, and its ions at that structure, its Hartree–Fock orbitals and its dipole in small fields, in PySCF (12 atoms): 692 s on 4 vCPUs (AMD EPYC).", "ωB97X-D3(BJ) relaxations of a cation, with its vibrations, and its single points in four functionals and with spin–orbit coupling, in PySCF (12 atoms): 923 s on 4 vCPUs (AMD EPYC).", "ωB97X-D3(BJ) relaxations of an anion, in PySCF (12 atoms): 112 s on 4 vCPUs (AMD EPYC)."]}